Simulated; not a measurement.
{"formula": "Ba4ZnIn", "space_group": "P4/mmm", "property": "Bader charges", "method": {"name": "r²SCAN+rVV10, with Bader's analysis of the density", "program": "our DFT code", "known_error": "In our tests on over 100 crystals, our DFT code's and VASP's mean charges of an element differed by 0.01 e in the median, and by about 0.3 e at most, in perchlorates, where our DFT code's match a calculation with all the electrons."}, "notes": ["Sites are numbered by element in the order of the structure's list, and are given only where an element's atoms differ by 0.05 e or more.", "A Bader charge is not an oxidation state: in a salt it's usually smaller, and in an alloy it also counts how the atoms share the space.", "Our own script averages the atoms' charges, and gives any maximum of the density on a bond between two like atoms of a non-metal or metalloid to those atoms."], "caution": "Some of these results are doubtful; see the notes after them.", "values": {"mean_charges_e": null}, "structure": {"cell": {"a": 4.175, "c": 15.445}, "sites": [["Ba", "2g", 0, 0, 0.3675], ["Ba", "2h", 0.5, 0.5, 0.122], ["Zn", "1a", 0, 0, 0], ["In", "1d", 0.5, 0.5, 0.5]], "relaxed_in": "r²SCAN+rVV10", "starting_structure": "a calculated one from the Alexandria database"}, "ground_state": {"method": "r²SCAN+rVV10", "program": "our DFT code", "energy_above_hull_meV_per_atom": 25, "magnetic_order": "ferromagnetic", "kind_of_order_is_decided_in_this_method": false}, "notes_on_the_results": {"notes": ["A run for this analysis departs from the ground state's: a moment differs by 0.21 μB. So one of the two isn't converged, or they are in different states. For that reason its figures, which follow, don't count as the crystal's values.", "Bader charges, in e, as each element's mean: Ba +0.79, Zn −1.56 and In −1.61.", "Where an element's atoms differ, their charges by site are: Ba1 +0.88 and Ba2 +0.71.", "The atoms' regions have mean volumes, in Å³, of: Ba 42.3, Zn 47.1 and In 53.1.", "The remaining notes are on the crystal's structure and ground state.", "The magnetic order is undecided, since the lowest states are too close to rank with confidence. DFT often gives a metal weak moments that the real one lacks, so this one's may not be real."]}, "run_times": {"this_property": ["Our DFT code, r²SCAN+rVV10 single point with Bader charges, 2 runs (6 atoms, 400 k-points, spin-polarised): 29 to 47 s each on 16 vCPUs (AMD EPYC)."]}}